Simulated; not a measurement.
{"title": "First ligand exchange, on α-quartz SiO₂(0001) with 9.7 geminal silanols per nm²: SiH₃(NiPr₂) binds at O–H and loses NiPr₂ as HNiPr₂", "sort": "first ligand exchange", "process": "Steps of this sort occur in a precursor's half-cycle of atomic layer deposition. These molecules and this surface are one of many combinations that were calculated for comparison, and need not be a working process.", "equation": "O–H* + SiH₃(NiPr₂) → O–SiH₃* + HNiPr₂", "notation": "A star marks what is bound to the surface. NiPr₂ is diisopropylamido.", "surface": "α-quartz SiO₂(0001) with 9.7 geminal silanols per nm²", "molecules": ["SiH₃(NiPr₂), (diisopropylamino)silane (DIPAS)", "HNiPr₂, diisopropylamine"], "series": [{"series": "on several surfaces: SiH₃(NiPr₂) binds at X–H and loses NiPr₂ as HNiPr₂", "what_changes": "the surface", "here": "α-quartz SiO₂(0001) with 9.7 geminal silanols per nm²"}], "method": {"slab": "The slab was cut from the bulk crystal, with five planes of Si. Its lowest layers are held at the bulk's places, and their cut bonds are capped with OH. Its top was annealed with the learned potential PET-MAD-S 1.6, and r²SCAN+rVV10 then chose among several forms. The cell has r²SCAN+rVV10's own lattice constants. For this record DFT relaxed all but the 56 held atoms of the slab's 147 (Si₃₅H₂₈O₈₄), in a periodic cell of 12.88 by 12.88 Å at 120° (1.44 nm²) that is 27.5 Å high.", "dft": "Plane-wave PAW DFT in our DFT code, with a cutoff of 540 eV (around which the plane waves fade out), the Γ point alone, Gaussian smearing of 0.01 eV and a dipole correction. Each gas is one molecule in a box, at the same cutoff. Structures were converged on r²SCAN+rVV10's own forces, to 0.03 eV/Å unless a doubt says otherwise, by our optimiser, in which a learned potential only chooses the next point. Each energy is then a single point with a search for lower electronic states, magnetic ones included. The values in HSE06-D3(BJ), rev-vdW-DF2, RPBE and ωB97M-V are such single points on r²SCAN+rVV10's structures, and not those methods' own minima or saddles. RPBE has no dispersion term, so can put a state that dispersion binds, as it does a large adsorbed molecule, far too high.", "search": "Paths were searched with the potential PET-MAD (PET-MAD-S 1.6, learned from r²SCAN without spin), with D3(BJ) added. From 4 choices of reacting atoms it relaxed 224 poses with the bonds half made, tried to climb from 35 of them to saddles, and drove the bonds from 20 other starts, and found 34 paths, repeats included. The choices were of these sorts: at an OH bonded to one Si, with that group's own hydrogen; at an OH bonded to one Si, whose proton is passed on by an OH bonded to one Si. A second learned potential made 160 further searches for saddles and relaxed 200 poses of the adsorbed gas. The path that is given began as the second potential's proposal. 6 of the lowest paths were then tried in DFT. The record gives one that runs downhill from the gas if there is one, and otherwise the lowest, preferring those without side reactions. Each saddle has a negative curvature in DFT, and was followed down on both sides. A lower path, or another reaction altogether, may exist. Any barrier between the gas and the path's start wasn't searched for in DFT.", "clusters": "A value “on a cluster” is the slab's in ωB97M-V, plus the named method's less ωB97M-V's on C6H21NOSi2, which is cut from each structure around the reacting atoms, with H on its 3 cut bonds. A gas is its own cluster. Those runs are our DFT code's, all-electron and scalar-relativistic, with the functionals in x2c-TZVPPall with added diffuse functions, and with no counterpoise correction. CCSD(T) is on restricted Hartree–Fock orbitals, with a frozen core and frozen natural orbitals, in x2c-TZVPPall, and MP2 adds the step to x2c-QZVPPall with diffuse functions, without extrapolating. Whatever the cluster leaves out, such as most of a molecule's binding by dispersion, stays the hybrid's. As a test of the cut, the change from r²SCAN+rVV10 to ωB97M-V in the reaction energy differs by 0.03 eV between cluster and slab, or 5% of that value.", "zero_point_terms": "They are harmonic, from the vibrations of 12 atoms at and around the reacting bonds, with all the others held. Each is for r²SCAN+rVV10's own states, and needn't suit a method whose value is between others. None is given for a value whose free molecule isn't wholly among those atoms.", "warnings": "The optimiser's points go through the program's interface for dynamics, which can warn of a trajectory's energy whenever the search jumps to an unrelated structure. A real change of electronic state at a given structure shows against its single point, and is then listed as a doubt."}, "known_errors": ["This sort of step missed our check against measurements. Against 4 measured apparent activation energies, of silanes with silica's OH and of water with Al–CH₃, with zero-point terms added, r²SCAN+rVV10 was off by 0.27 eV on average (31% of their mean size), and too low in 2. On the same structures the error was 0.26 eV (30%) in HSE06-D3(BJ), 0.28 eV (33%) in rev-vdW-DF2, 0.48 eV (56%) in RPBE. Of 5 differences over 0.3 eV between those cases, r²SCAN+rVV10 had the right sign in 3, and was off by 0.45 eV (55%) on average. One reference was measured in supercritical CO₂, and one is our slope through two measured rates. No barrier of a metal precursor, or on a nitride, was checked. As a rough test of energies, one molecule's ligand exchanges in r²SCAN+rVV10 released this share of a whole cycle's measured heat, which includes the film's condensation: 72% for Al₂O₃.", "In 97 random steps of this kind, searched with one potential, a second search with twice the tries found a path more than 0.1 eV lower, or one with no barrier, in 16, where barriers averaged 0.9 eV. Three slower ones hadn't ended, and neither search can find a mechanism that wasn't among its routes.", "On our structures, mostly of non-metals, VASP's single points repeated 133 of r²SCAN+rVV10's barriers to 0.008 eV on average (1% of their mean size), and 159 reaction energies to 0.012 eV (1%). A finer k-mesh moved such values by under 0.01 eV on average (under 1%), and by 0.17 eV at most.", "Energies are electronic ones, extrapolated to no smearing, with no zero-point, thermal or entropy terms and no spin–orbit coupling. They hold for this slab and coverage, and the slab's size wasn't varied for this case."], "reacting_bonds": {"site_and_mechanism": "at an OH bonded to one Si, with that group's own hydrogen", "bonds_to_form": ["H129–N155", "Si148–O122"], "bonds_to_break": ["O122–H129"], "bonds_free_to_break_or_stay": ["Si148–N155"]}, "outcome": "One saddle was found on the path. The path's largest rise is from the path's end to the products apart.", "values": [{"quantity": "barrier, for a part of the step", "definition": "The energy of the saddle less that of the adsorbed complex. The path itself starts 0.06 eV above the latter, and no barrier between those two was calculated.", "eV": {"r²SCAN+rVV10": 0.17, "CCSD(T) on a cluster": 0.23, "HSE06-D3(BJ)": 0.24, "rev-vdW-DF2": 0.16, "RPBE": 0.4, "ωB97M-V": 0.23}, "agreement": "The slab's 4 methods with dispersion span 0.08 eV, or 47% of r²SCAN+rVV10's value.", "zero_point_term_to_add_eV": {"r²SCAN+rVV10": -0.05}}, {"quantity": "saddle's energy from the gas, for a part of the step", "definition": "The energy of the saddle less that of the reactants apart. It's negative where the saddle lies below the gas's level.", "eV": {"r²SCAN+rVV10": -0.52, "CCSD(T) on a cluster": -0.44, "HSE06-D3(BJ)": -0.42, "rev-vdW-DF2": -0.45, "RPBE": 0.79, "ωB97M-V": -0.43}, "agreement": "The slab's 4 methods with dispersion agree on the sign, and span 0.10 eV, or 19% of r²SCAN+rVV10's value. RPBE, without dispersion, has the opposite sign to r²SCAN+rVV10."}, {"quantity": "reverse barrier, for a part of the step", "definition": "The energy of the saddle less that of the path's end.", "eV": {"r²SCAN+rVV10": 0.45, "CCSD(T) on a cluster": 0.58, "HSE06-D3(BJ)": 0.48, "rev-vdW-DF2": 0.32, "RPBE": 0.45, "ωB97M-V": 0.59}, "agreement": "The slab's 4 methods with dispersion span 0.27 eV, or 60% of r²SCAN+rVV10's value.", "zero_point_term_to_add_eV": {"r²SCAN+rVV10": -0.12}}, {"quantity": "largest rise", "definition": "Each method's own largest rise from one state to a later one, between the reactants and the products, among the states that it calculated. In r²SCAN+rVV10 it's from the path's end to the products apart.", "eV": {"r²SCAN+rVV10": 0.37, "CCSD(T) on a cluster": 0.38, "HSE06-D3(BJ)": 0.31, "rev-vdW-DF2": 0.23, "RPBE": 0.79, "ωB97M-V": 0.42}, "agreement": "The slab's 4 methods with dispersion span 0.19 eV, or 51% of r²SCAN+rVV10's value."}, {"quantity": "adsorption energy", "definition": "The energy of the adsorbed complex less that of the reactants apart. It's negative where the gas binds, before it reacts. Only places near the reacting sites were searched.", "eV": {"r²SCAN+rVV10": -0.7, "CCSD(T) on a cluster": -0.66, "HSE06-D3(BJ)": -0.66, "rev-vdW-DF2": -0.61, "RPBE": 0.38, "ωB97M-V": -0.66}, "agreement": "The slab's 4 methods with dispersion agree on the sign, and span 0.09 eV, or 13% of r²SCAN+rVV10's value. RPBE, without dispersion, has the opposite sign to r²SCAN+rVV10."}, {"quantity": "reaction energy", "definition": "The energy of the products apart less that of the reactants apart. It's negative where the step releases energy. The surface after was relaxed from this path's end, and may not be in its lowest form.", "eV": {"r²SCAN+rVV10": -0.6, "CCSD(T) on a cluster": -0.64, "HSE06-D3(BJ)": -0.6, "rev-vdW-DF2": -0.54, "RPBE": -0.48, "ωB97M-V": -0.6}, "agreement": "The slab's 4 methods with dispersion agree on the sign, and span 0.06 eV, or 10% of r²SCAN+rVV10's value. RPBE, without dispersion, has the same sign as r²SCAN+rVV10."}, {"quantity": "reaction energy before anything leaves", "definition": "The energy of the path's end less that of the reactants apart.", "eV": {"r²SCAN+rVV10": -0.97, "CCSD(T) on a cluster": -1.02, "HSE06-D3(BJ)": -0.9, "rev-vdW-DF2": -0.77, "RPBE": 0.33, "ωB97M-V": -1.02}, "agreement": "The slab's 4 methods with dispersion agree on the sign, and span 0.25 eV, or 26% of r²SCAN+rVV10's value. RPBE, without dispersion, has the opposite sign to r²SCAN+rVV10."}, {"quantity": "desorption energy of what leaves", "definition": "The energy of the products apart less that of the path's end. It includes the surface's relaxation afterwards, and no barrier to it was searched for.", "eV": {"r²SCAN+rVV10": 0.37, "CCSD(T) on a cluster": 0.38, "HSE06-D3(BJ)": 0.31, "rev-vdW-DF2": 0.23, "RPBE": -0.81, "ωB97M-V": 0.42}, "agreement": "The slab's 4 methods with dispersion agree on the sign, and span 0.19 eV, or 51% of r²SCAN+rVV10's value. RPBE, without dispersion, has the opposite sign to r²SCAN+rVV10."}], "notes": ["Where two minima follow each other on the path, the saddle between them wasn't located. They can differ in conformation or in bonding.", "A separate search over sites and conformers found no product of this equation alone that lies more than 0.05 eV below this path's.", "No rate is given, since the barrier or the vibrations that were calculated don't support one."], "states": {"about": "All of these are r²SCAN+rVV10's, unless a key names another method. An atom's number is its place in the cell, and a bonded neighbour is any atom within about 1.3 times the sum of the covalent radii, which at a saddle can be a mere contact. Energies count from the surface before the step, with any arriving gas far away. An imaginary wavenumber is from DFT's curvature along a direction that the optimiser's model gave, so its size is a lower limit. Stiff vibrations are the harmonic ones above 1300 cm⁻¹, of the atoms around the reacting bonds alone. A slab's gap and edges are those of the whole thin slab at its k-points, surface states and underside included, so they aren't the material's own. Where a molecule has no bound empty level, its LUMO is a state of its box. The dipole is the whole cell's, and is positive where its positive end is on top.", "in_order": [{"state": "the surface before the step", "is": "a minimum", "lengths_Å": {"O122–H129": 0.97}, "stiff_vibrations_per_cm": [3598], "bonded_neighbours_Å": {"O122": "H129 0.97, Si87 1.64", "H129": "O122 0.97"}, "bader_charges_e": {"O122": -1.47, "H129": 0.64}, "gap_eV": {"r²SCAN+rVV10": 6.47, "HSE06-D3(BJ)": 7.65}, "band_edges_from_the_vacuum_eV": {"r²SCAN+rVV10": {"highest_filled": -8.38, "lowest_empty": -1.91}, "HSE06-D3(BJ)": {"highest_filled": -9.3, "lowest_empty": -1.64}}, "dipole_e_Å": -0.06}, {"state": "the arriving gas", "is": "a molecule of SiC₆H₁₇N", "lengths_Å": {"Si148–N155": 1.72}, "stiff_vibrations_per_cm": [1375, 1408, 2146, 2210, 2216, 3000, 3030], "bonded_neighbours_Å": {"Si148": "H150 1.48, H151 1.48, H149 1.49, N155 1.72", "N155": "C153 1.47, C156 1.47, Si148 1.72"}, "bader_charges_e": {"Si148": 2.9, "N155": -1.54}, "homo_lumo_gap_eV": {"r²SCAN+rVV10": 4.97, "HSE06-D3(BJ)": 5.33}}, {"state": "the adsorbed complex", "is": "a minimum off the path, the lowest that was found with the gas whole, which may lie at another site", "energy_eV": -0.7, "lengths_Å": {"Si148–N155": 1.76, "N155–H129": 1.66, "Si148–H129": 2.52}, "stiff_vibrations_per_cm": [1367, 1401, 2198, 2234, 2248, 2655, 3006, 3053], "bonded_neighbours_Å": {"H129": "O122 1.02", "Si148": "H150 1.48, H151 1.48, H149 1.49, N155 1.76", "N155": "C153 1.50, C156 1.50, Si148 1.76"}, "bader_charges_e": {"H129": 0.63, "Si148": 2.88, "N155": -1.49, "sum over the atoms from the gas": 0.1}, "gap_eV": {"r²SCAN+rVV10": 4.84, "HSE06-D3(BJ)": 5.76}, "dipole_e_Å": 0.51}, {"state": "the path's start", "is": "a minimum", "energy_eV": -0.64, "lengths_Å": {"H129–N155": 1.77, "Si148–O122": 3.41, "O122–H129": 1.01, "Si148–N155": 1.75}}, {"state": "intermediate 1", "is": "a minimum", "energy_eV": -0.65, "lengths_Å": {"H129–N155": 1.82, "Si148–O122": 3.25, "O122–H129": 1.0, "Si148–N155": 1.76}}, {"state": "the saddle", "is": "a saddle", "energy_eV": -0.52, "lengths_Å": {"H129–N155": 1.2, "Si148–O122": 3.33, "O122–H129": 1.32, "Si148–N155": 1.8}, "angles_deg": {"O122–H129–N155": 176, "Si148–N155–H129": 102, "H129–O122–Si148": 34, "N155–Si148–O122": 48}, "imaginary_wavenumber_per_cm": 116, "bonded_neighbours_Å": {"O122": "Si87 1.59", "H129": "N155 1.20", "Si148": "H151 1.47, H150 1.48, H149 1.48, N155 1.80", "N155": "H129 1.20, C156 1.52, C153 1.53, Si148 1.80"}, "bader_charges_e": {"O122": -1.54, "H129": 0.57, "Si148": 2.88, "N155": -1.44}, "gap_eV": {"r²SCAN+rVV10": 5.77, "HSE06-D3(BJ)": 6.73}, "dipole_e_Å": 0.82}, {"state": "intermediate 2", "is": "a minimum", "energy_eV": -0.52, "lengths_Å": {"H129–N155": 1.16, "Si148–O122": 3.32, "O122–H129": 1.39, "Si148–N155": 1.81}}, {"state": "the path's end", "is": "a minimum", "energy_eV": -0.97, "lengths_Å": {"H129–N155": 1.02, "Si148–O122": 1.68, "O122–H129": 2.37, "Si148–N155": 2.75}, "bonded_neighbours_Å": {"O122": "Si87 1.63, Si148 1.68", "H129": "N155 1.02", "Si148": "H150 1.47, H149 1.47, H151 1.50, O122 1.68", "N155": "H129 1.02, C153 1.48, C156 1.48"}, "bader_charges_e": {"O122": -1.68, "H129": 0.37, "Si148": 2.94, "N155": -1.04}, "gap_eV": {"r²SCAN+rVV10": 4.09, "HSE06-D3(BJ)": 5.03}, "dipole_e_Å": 0.18}, {"state": "the surface after the step", "is": "a minimum", "lengths_Å": {"Si148–O122": 1.66}, "stiff_vibrations_per_cm": [2226, 2249, 2263], "bonded_neighbours_Å": {"O122": "Si87 1.63, Si148 1.66", "Si148": "H150 1.48, H149 1.48, H151 1.48, O122 1.66"}, "bader_charges_e": {"O122": -1.68, "Si148": 2.95}, "gap_eV": {"r²SCAN+rVV10": 6.31, "HSE06-D3(BJ)": 7.33}, "band_edges_from_the_vacuum_eV": {"r²SCAN+rVV10": {"highest_filled": -8.1, "lowest_empty": -1.79}, "HSE06-D3(BJ)": {"highest_filled": -8.84, "lowest_empty": -1.51}}, "dipole_e_Å": 0.04}, {"state": "the leaving gas", "is": "a molecule of C₆H₁₅N", "lengths_Å": {"H129–N155": 1.02}, "stiff_vibrations_per_cm": [1307, 1338, 1346, 1494, 2901, 3011, 3467], "bonded_neighbours_Å": {"H129": "N155 1.02", "N155": "H129 1.02, C156 1.46, C153 1.46"}, "bader_charges_e": {"H129": 0.33, "N155": -1.04}, "homo_lumo_gap_eV": {"r²SCAN+rVV10": 5.03, "HSE06-D3(BJ)": 5.45}}]}, "structures": {"about": "Positions in Å of the reacting groups and the atoms that hold them, with the vacuum along +z. The slab is periodic in its plane, so two bonded atoms may be printed a cell apart. The minima and saddles are r²SCAN+rVV10's.", "the path's start": "Si87 0.71 8.85 14.35; O122 -0.02 9.80 15.44; H129 -0.52 9.53 16.27; Si148 0.15 9.53 18.84; H149 0.02 9.02 20.23; H150 0.46 10.97 18.89; H151 1.28 8.82 18.19; C152 -2.85 7.59 18.85; C153 -1.89 7.97 17.73; C154 -0.81 6.91 17.61; N155 -1.29 9.33 17.86; C156 -2.34 10.40 17.97; C157 -2.63 10.82 19.42; C158 -1.98 11.63 17.15; H159 -2.35 7.58 19.82; H160 -3.71 8.26 18.90; H161 -3.23 6.58 18.65; H162 -2.45 7.99 16.79; H163 -0.29 6.74 18.56; H164 -0.05 7.16 16.87; H165 -1.26 5.96 17.32; H166 -3.24 9.97 17.54; H167 -1.80 11.38 19.84; H168 -2.83 9.96 20.06; H169 -3.51 11.47 19.44; H170 -1.89 11.38 16.09; H171 -2.77 12.38 17.25; H172 -1.05 12.09 17.48", "the saddle": "Si87 0.68 8.93 14.39; O122 -0.03 9.86 15.47; H129 -0.68 9.64 16.60; Si148 0.18 9.72 18.79; H149 -0.14 9.16 20.13; H150 0.38 11.17 18.88; H151 1.37 9.07 18.22; C152 -2.80 7.65 18.53; C153 -1.72 8.03 17.53; C154 -0.57 7.03 17.62; N155 -1.20 9.46 17.66; C156 -2.33 10.47 17.79; C157 -2.68 10.79 19.24; C158 -2.00 11.74 17.04; H159 -2.44 7.66 19.55; H160 -3.69 8.28 18.45; H161 -3.12 6.63 18.29; H162 -2.14 8.00 16.53; H163 -0.21 6.94 18.65; H164 0.26 7.30 16.98; H165 -0.94 6.05 17.32; H166 -3.18 10.00 17.30; H167 -1.91 11.40 19.72; H168 -2.85 9.90 19.85; H169 -3.60 11.38 19.26; H170 -1.86 11.54 15.98; H171 -2.83 12.44 17.14; H172 -1.10 12.23 17.42", "the path's end": "Si87 0.78 8.77 14.34; O122 0.18 9.62 15.59; H129 -1.87 9.68 16.79; Si148 1.01 9.83 17.04; H149 1.02 8.69 17.97; H150 0.68 11.13 17.65; H151 2.43 9.96 16.57; C152 -1.88 7.83 19.56; C153 -2.13 8.21 18.11; C154 -1.49 7.20 17.18; N155 -1.63 9.56 17.77; C156 -2.27 10.68 18.50; C157 -1.50 11.06 19.77; C158 -2.35 11.89 17.58; H159 -0.82 7.93 19.81; H160 -2.46 8.43 20.26; H161 -2.17 6.79 19.71; H162 -3.23 8.19 17.94; H163 -0.43 7.07 17.41; H164 -1.59 7.51 16.14; H165 -1.98 6.23 17.28; H166 -3.29 10.38 18.78; H167 -0.52 11.45 19.51; H168 -1.36 10.22 20.44; H169 -2.05 11.84 20.31; H170 -2.93 11.66 16.68; H171 -2.83 12.73 18.08; H172 -1.35 12.21 17.28"}, "run_times": ["search for the step's paths with the learned potential PET-MAD and D3(BJ) (172 atoms): 6,108 s on 16 vCPUs (AMD EPYC).", "first guesses at the step's saddles with the learned potential PET-MAD and D3(BJ) (172 atoms): 451 s on 16 vCPUs (Intel Xeon).", "searches for saddles and their ends with a learned potential, and not DFT, 3 runs (172 atoms): 11 to 116 s each on one shared H100.", "turning groups about their bonds, with no energies: 4 s on 4 vCPUs (AMD EPYC).", "relaxations with a learned potential, and not DFT, 2 runs (150 to 172 atoms): 33 to 46 s each on one shared H100.", "checks of the proposed structures with the learned potential PET-MAD and D3(BJ), 2 runs (172 atoms): 106 to 424 s each on 8 vCPUs (AMD EPYC, Intel Xeon).", "r²SCAN+rVV10 relaxation in our DFT code, with the learned potential PET-MAD choosing the steps, 10 runs (147 to 172 atoms): 45 to 114 s each on 16 vCPUs (AMD EPYC, Intel Xeon).", "r²SCAN+rVV10 single point in our DFT code, with a search for lower electronic states, 15 runs (147 to 172 atoms): 56 to 149 s each on 16 vCPUs (AMD EPYC, AMD EPYC 9755, Intel Xeon, Intel Xeon 6975P-C).", "r²SCAN+rVV10 relaxation of a molecule in our DFT code, with the learned potential PET-MAD choosing the steps, 3 runs (22 to 25 atoms): 33 to 45 s each on 8 vCPUs (AMD EPYC).", "r²SCAN+rVV10 single point of a molecule in our DFT code, with a search for lower electronic states, 3 runs (22 to 25 atoms): 38 to 52 s each on 8 vCPUs (AMD EPYC).", "r²SCAN+rVV10 search for saddles and their ends in our DFT code, with the learned potential PET-MAD choosing the steps (172 atoms): 2,551 s on 16 vCPUs (AMD EPYC).", "search for the lowest product with the learned potential PET-MAD and D3(BJ) (172 atoms): 945 s on 16 vCPUs (AMD EPYC).", "rev-vdW-DF2 single point of a molecule in our DFT code, with a search for lower electronic states, 2 runs (22 to 25 atoms): 17 to 30 s each on 8 vCPUs (AMD EPYC).", "RPBE single point of a molecule in our DFT code, with a search for lower electronic states, 2 runs (22 to 25 atoms): 10 to 18 s each on 8 vCPUs (AMD EPYC).", "HSE06-D3(BJ) single point of a molecule in our DFT code, with a search for lower electronic states (25 atoms): 13 s on one H200.", "ωB97M-V single point of a molecule in our DFT code, with a search for lower electronic states (25 atoms): 18 s on one H200.", "HSE06-D3(BJ) single point of a molecule in our DFT code, with a search for lower electronic states (22 atoms): 11 s on one H100.", "ωB97M-V single point of a molecule in our DFT code, with a search for lower electronic states (22 atoms): 16 s on one H100.", "rev-vdW-DF2 single point in our DFT code, with a search for lower electronic states (147 atoms): 57 s on 16 vCPUs (AMD EPYC).", "RPBE single point in our DFT code, with a search for lower electronic states (147 atoms): 59 s on 16 vCPUs (AMD EPYC).", "HSE06-D3(BJ) single point in our DFT code, with a search for lower electronic states (147 atoms): 14 s on one H200.", "ωB97M-V single point in our DFT code, with a search for lower electronic states (147 atoms): 27 s on one H200.", "rev-vdW-DF2 single points on 4 structures in our DFT code, with a search for lower electronic states (172 atoms): 342 s on 16 vCPUs (Intel Xeon).", "RPBE single points on 4 structures in our DFT code, with a search for lower electronic states (172 atoms): 133 s on 16 vCPUs (AMD EPYC).", "HSE06-D3(BJ) single points on 4 structures in our DFT code, with a search for lower electronic states (172 atoms): 63 s on one H100.", "ωB97M-V single points on 4 structures in our DFT code, with a search for lower electronic states (172 atoms): 105 s on one H100.", "r²SCAN+rVV10 force constants by finite differences in our DFT code, 5 runs (147 to 172 atoms): 247 to 720 s each on 16 vCPUs (AMD EPYC).", "r²SCAN+rVV10 force constants by finite differences in our DFT code, 2 runs (22 to 25 atoms): 136 to 403 s each on 8 vCPUs (AMD EPYC).", "single points of a molecule or a capped cluster in HSE06-D3(BJ), ωB97M-V, r²SCAN+rVV10, in a triple-zeta basis, in our DFT code, 7 runs (6 to 31 atoms): 4 to 38 s each on 8 vCPUs (AMD EPYC, AMD EPYC 9755, Intel Xeon).", "CCSD(T) of a molecule or a capped cluster in a triple-zeta basis, with MP2 in a quadruple-zeta one, in our DFT code, 2 runs (6 to 9 atoms): 6 to 20 s each on 8 vCPUs (AMD EPYC, Intel Xeon).", "CCSD(T) of a molecule or a capped cluster in a triple-zeta basis, with MP2 in a quadruple-zeta one, in our DFT code, 2 runs (22 to 25 atoms): 93 to 139 s each on 16 vCPUs (AMD EPYC, AMD EPYC 9755).", "CCSD(T) of a molecule or a capped cluster in a triple-zeta basis, with MP2 in a quadruple-zeta one, in our DFT code, 3 runs (31 atoms): 204 to 659 s each on 32 vCPUs (AMD EPYC, Intel Xeon)."]}